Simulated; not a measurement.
{"formula": "Ba2ZnF6", "space_group": "I4/mmm", "property": "point defect", "of": {"defect": "interstitial F"}, "method": {"name": "r²SCAN supercell at one k-point, searched from several starting structures in PBEsol, corrected for its size, and set against HSE06's band edges", "program": "VASP 6.6.1, with our DFT code for the band edges and the permittivity, and pydefect 0.10.1 for the correction", "known_error": "This sort of defect wasn't checked systematically, but donors' levels deeper than 0.1 eV were 0.4 eV from measured ones on average, and anion vacancies' 0.6 eV; formation energies were 0.5 eV off for Schottky and Frenkel pairs, nearly all in halides, and a like calculation of neutral oxygen vacancies was 0.8 eV off."}, "notes": ["Charges from +1 to −1 were calculated, in a supercell of 81 atoms whose images lie 11.8 Å apart. There, at one mean-value k-point, away from Γ, VASP relaxed nine defect structures with PBEsol, and then, with r²SCAN, the best at each charge that the defect held. A relaxation stops, often at its first step in the second functional, once it is predicted to gain under 4 meV more in the first or 8 meV in the second, and that gain is counted. One that runs out of steps may have up to 50 meV left. The size correction (after Kumagai and Oba) uses a static permittivity of 14.6 to 15.9 by axis.", "Only its likeliest places were calculated, so a lower one may have been missed. Only the nearest neighbours are listed, so longer bonds may be left out.", "The remaining notes are on the crystal's structure and ground state.", "The gap of a halide in r²SCAN is typically 25 to 35% too narrow, by our tests."], "caution": "Some of these results are doubtful; see the notes after them.", "structure": {"cell": {"a": 4.122, "c": 15.965}, "sites": [["Ba", "4e", 0, 0, 0.3496], ["Zn", "2a", 0, 0, 0], ["F", "4c", 0, 0.5, 0], ["F", "4d", 0, 0.5, 0.25], ["F", "4e", 0, 0, 0.1212]], "relaxed_in": "r²SCAN", "starting_structure": "a calculated one from the Materials Project"}, "values": {"stable_charges": null, "transition_levels": null, "formation_energy_with_fermi_level_at_valence_band_top_eV": null, "formation_energy_with_fermi_level_in_mid_gap_eV": null}, "ground_state": {"method": "r²SCAN", "program": "our DFT code", "energy_above_hull_meV_per_atom": 4, "magnetic_order": "none"}, "notes_on_the_results": {"notes": ["The band edges are HSE06's, by our DFT code, 7.3 eV apart. Aligned by the mean electrostatic potential, HSE06's valence-band top lies 1.30 eV below r²SCAN's, and its conduction-band bottom 0.38 eV above r²SCAN's, whose gap is 5.65 eV with the supercell's settings. Unless it is said below, a deep level stays put while those edges move, so its depth changes by that edge's shift.", "The defect's levels aren't settled, since at a charge of +1 a run didn't finish or didn't settle.", "The study goes on without counting those runs of the defect, so none of the numbers below is settled. As the Fermi level rises through the gap, the defect's charge goes from 0 to −1. (0/−1) lies 1.57 eV above the valence-band top and 5.77 eV below the conduction-band bottom: its hole traps itself on a pair of F that were 2.48 Å apart. That comes from the closed shell's own orbital, counted from the band edge, which avoids the self-interaction that spreads such a carrier. This level moves with that edge, so HSE06's shift is no part of its depth.", "At a charge of −1, it has 2 Zn at 2.06 to 2.61 Å, 1 F at 2.48 Å and 2 Ba at 2.63 Å, and one F atom has moved 1.0 Å away from it. At a charge of 0 the defect has the trapped hole. It is shared by two F, which close from 2.48 to 1.91 Å and hold 48% of its orbital each.", "Formation energy, not settled: −1.50 eV with the Fermi level in mid-gap (0.60 eV at the valence-band top and −5.17 eV at the conduction-band bottom), under the conditions of growth that favour the defect most, with a chemical potential, counted from the element at 0 K, of −1.09 eV for F, in equilibrium with F₂ gas at 1000 K and 1 bar. Under the conditions that favour it least, it costs 2.87 eV more. Where the energy is below zero, the defect would form until it had moved the Fermi level. These energies put the crystal 4 meV per atom above its competing phases of other formulas, which is within the functional's error, so it is taken as level with them, which narrows the chemical potentials' range or fixes them.", "At a charge of 0 the defect can capture an electron from the conduction-band bottom, which frees 5.77 eV. Its luminescence isn't settled, since its levels aren't, so these numbers are only for information. The atoms then move, by 6.6 amu^½ Å in mass-weighted distance, and give 2.53 eV to phonons, so the emission peaks at 3.24 eV. Of that relaxation, 0.60 eV is the correction for the cell's size, mostly for the ions' polarisation beyond it. The motion and its forces are only those within the cell. By the forces that set off that motion, the phonons' mean energy is 58 meV, and so the Huang–Rhys factor is 43. That makes the band 0.90 eV wide at half its height in the cold, and 1.00 eV at 300 K. The two states' parabolas cross 1.0 eV up, which is the classical barrier to capture without light. Any error in HSE06's gap passes into these energies.", "At a charge of +1 at least one starting structure didn't settle, or rearranged the whole cell, and is left out.", "Another form of this crystal is 5 meV per atom lower, so this one may be unstable to a distortion that this supercell can't hold."]}, "run_times": {"this_property": ["Our DFT code, r²SCAN single point (9 atoms, 64 k-points): 5 s on 4 vCPUs (AMD EPYC).", "Our DFT code, HSE06 single point with band energies (9 atoms, 75 k-points, bands at 1 k-point): 26 s on 16 vCPUs (AMD EPYC).", "Our DFT code, r²SCAN single point with band energies (9 atoms, 147 k-points, bands at 4 k-points): 6 s on 4 vCPUs (AMD EPYC).", "Our DFT code, r²SCAN DFPT Γ-point phonons, permittivity and Born charges with their ground state (9 atoms, 64 k-points, further k-points of its own for the field's response): 30 s on 4 vCPUs (AMD EPYC).", "pydefect, finite-size charge corrections, 11 runs: 2 to 4 s each on 4 vCPUs, summing to 29 s.", "Its runs, timed or not, include those on the perfect crystal, and any on an element, but not those behind its hull of competing phases."]}}